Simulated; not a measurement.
{"formula": "C2H8AgClN2O4", "space_group": "P2_1/c", "property": "band gap under pressure", "method": {"name": "r²SCAN+rVV10, from cells of slightly less and more volume with the shape and atoms relaxed, at 0 K", "program": "dft", "known_error": "In our tests of r²SCAN on nine mostly stiff crystals without moments, the gap's dE/d ln V was on average 1.0 eV from the measured one and its dE/dP 7 meV per GPa, though a soft crystal's error per GPa can be many times that."}, "notes": ["Its molecules, chains or layers are only weakly bound to one another, so the modulus, and any slope per GPa, is rough.", "The remaining notes are on the crystal's structure and ground state.", "r²SCAN+rVV10 puts Cu's and Ag's filled d levels too high, so such a compound's gap is typically 0.6 to 1.1 eV too narrow, and can close."], "caution": "Some of these results are doubtful; see the notes after them.", "structure": {"cell": {"a": 8.41, "b": 9.639, "c": 9.71, "beta": 124.12}, "sites": [["Ag", "4e", 0.1829, 0.0846, 0.1202], ["C", "4e", 0.3488, 0.1659, 0.9166], ["C", "4e", 0.3647, 0.1874, 0.477], ["O", "4e", 0.0525, 0.6518, 0.9652], ["O", "4e", 0.1836, 0.7048, 0.2481], ["O", "4e", 0.3004, 0.6804, 0.6065], ["O", "4e", 0.3696, 0.5813, 0.1742], ["N", "4e", 0.1852, 0.0903, 0.8996], ["N", "4e", 0.2037, 0.0992, 0.3512], ["H", "4e", 0.06, 0.1295, 0.801], ["H", "4e", 0.078, 0.1367, 0.3296], ["H", "4e", 0.1907, 0.5102, 0.3696], ["H", "4e", 0.219, 0.0043, 0.4033], ["H", "4e", 0.336, 0.1652, 0.798], ["H", "4e", 0.371, 0.1875, 0.5928], ["H", "4e", 0.4801, 0.1113, 0.0077], ["H", "4e", 0.4983, 0.1428, 0.5037], ["Cl", "4e", 0.2271, 0.6897, 0.1226]], "relaxed_in": "r²SCAN+rVV10", "starting_structure": "a measured one from the Crystallography Open Database"}, "values": {"gap_slope_with_pressure_meV_per_GPa": -18.0, "gap_slope_with_log_volume_eV": 0.4, "least_direct_gap_slope_with_log_volume_eV": 0.05, "hydrostatic_bulk_modulus_GPa": 22.1}, "ground_state": {"method": "r²SCAN+rVV10", "program": "dft", "energy_above_hull_meV_per_atom": 617, "band_gap_eV": 3.99, "magnetic_order": "none"}, "notes_on_the_results": {"notes": ["With 2% less and more volume (steps of 0.02 in ln V), and the shape and atoms relaxed, the pressure changes by +0.48 and −0.41 GPa, which is a bulk modulus of 22.1 GPa. Each 1% of volume changes a by 0.39%, b by 0.39% and c by 0.16%, and the angles too.", "The r²SCAN+rVV10 gap changes by −7 meV when squeezed and by +9 meV when stretched, so dE/d ln V is 0.40 eV and dE/dP is −18.0 meV per GPa.", "The least direct gap changes by 0 meV when squeezed and by +2 meV when stretched, so its dE/d ln V is 0.05 eV and its dE/dP is −2.1 meV per GPa. The two sides differ, so that slope is rough.", "A slope of under 1 eV in the volume is within the method's error, so even its sign is unsure.", "The remaining notes are on the crystal's structure and ground state.", "Its volume ends 7% smaller than in the measured structure from which it began. The calculation leaves out thermal and zero-point expansion."]}, "run_times": {"this_property": ["r²SCAN+rVV10 relaxation in a fixed cell, 7 runs (72 atoms, 60 k-points): from 19 s (1 step) to 2.2 min (3 steps) on 16 vCPUs, summing to 8.9 min.", "r²SCAN+rVV10 single point with band energies, 3 runs (72 atoms, 16 k-points, bands at 57 k-points): 25 to 51 s each on 16 vCPUs, summing to 2.0 min.", "Together these used 2.9 vCPU-hours."]}}